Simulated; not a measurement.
{"formula": "TaMo2Se6", "space_group": "C2/m", "property": "electric field gradients and quadrupole couplings", "method": {"name": "r²SCAN+rVV10", "program": "dft", "known_error": "In our tests on 74 crystals, 83 quadrupole couplings of various elements lay typically 10% from the measured ones, and within 25% four times in five, though small ones can be far off."}, "notes": ["The gradients are for atoms at rest. Vzz is the tensor's principal value of largest size. A coupling is the size of eQVzz/h, for the isotope's tabulated quadrupole moment Q (Stone, IAEA, INDC(NDS)-0833, 2021). A site's number counts its element's sites in the structure's order.", "Spin–orbit coupling is left out, which can move the gradients at and beside Ta. In our tests it moved some heavy elements' by next to nothing, and Bi's in Bi₂Se₃ by over half."], "caution": "Some of these results are doubtful; see the notes after them.", "structure": {"cell": {"a": 16.499, "b": 3.373, "c": 7.627, "beta": 111.48}, "sites": [["Ta", "2a", 0, 0, 0], ["Mo", "4i", 0.3152, 0, 0.622], ["Se", "4i", 0.1668, 0, 0.1012], ["Se", "4i", 0.1618, 0, 0.6013], ["Se", "4i", 0.4926, 0, 0.7419]], "relaxed_in": "r²SCAN+rVV10", "starting_structure": "a calculated one from the Alexandria database"}, "values": {"sites": {"Ta": {"Vzz_1e21_V_per_m2": -15.2, "asymmetry": 0.03, "isotope": "181Ta", "quadrupole_coupling_size_MHz": 1166, "highest_NQR_line_MHz": 250}, "Mo": {"Vzz_1e21_V_per_m2": -8.85, "asymmetry": 0.07, "Vzz_axis": "at 23° to its shortest bond (to Se)", "isotope": "95Mo", "quadrupole_coupling_size_MHz": 4.71, "highest_NQR_line_MHz": 1.41}, "Se1": {"Vzz_1e21_V_per_m2": -15.7, "asymmetry": 0.34}, "Se2": {"Vzz_1e21_V_per_m2": -9.05, "asymmetry": 0.11}, "Se3": {"Vzz_1e21_V_per_m2": -9.7, "asymmetry": 0.34}}}, "ground_state": {"method": "r²SCAN+rVV10", "program": "dft", "energy_above_hull_meV_per_atom": 97, "magnetic_order": "none"}, "notes_on_the_results": {"notes": ["By Löwdin's projections, Mo's d orbitals hold 5.17 electrons, and dxy + dx²−y² − (dxz + dyz)/2 − dz² is −0.25, with z along the axis of Vzz. These counts move charge from anions to cations, so they compare only between sites with like neighbours, and to about 0.03 electron. A positive imbalance makes Vzz more positive, but uneven p orbitals, which aren't counted, often outweigh it.", "At Ta, Se1, Se2 and Se3, a coarser mesh of k-points may change the gradient by up to a quarter, or by 0.04 × 10²¹ V/m² where it is small."]}, "run_times": {"this_property": ["r²SCAN+rVV10 single point with electric field gradients, 2 runs (9 atoms): 18 s (1,120 k-points) and 37 s (2,112 k-points) on 16 vCPUs (AMD EPYC).", "r²SCAN+rVV10 single point (9 atoms, 450 k-points): 24 s on 16 vCPUs (Intel Xeon).", "Together these used 21 vCPU-minutes."]}}